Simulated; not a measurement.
{"formula": "LaAgCdF6", "space_group": "P4_2nm", "property": "refractive index and optical absorption", "method": {"name": "r²SCAN by independent particles, moved to HSE06's gap, without excitons, local fields, phonons or spin–orbit coupling", "program": "dft", "known_error": "In our tests on 54 crystals with direct gaps over 1.2 eV, it missed the refractive index measured below the gap by 3% on average, while Abbe numbers were about a quarter too high, and absorption near the edge was often only half the measured."}, "notes": ["r²SCAN misplaces the f levels of La, so the transitions from or to them are unreliable.", "The onsets rest on HSE06's gap, which is too narrow in such halides, and leave out excitons, which lower a real edge and so take back part of that error. In our tests on five, that gap lay from 1.5 eV under the measured edge of absorption to 0.3 above it.", "The remaining notes are on the crystal's structure and ground state.", "r²SCAN puts Cu's and Ag's filled d levels too high, so such a compound's gap is typically 1 to 2 eV too narrow, and can close."], "caution": "Some of these results are doubtful; see the notes after them.", "structure": {"cell": {"a": 5.346, "c": 11.087}, "sites": [["Ag", "2a", 0, 0, 0], ["La", "2a", 0, 0, 0.3318], ["Cd", "2a", 0, 0, 0.6644], ["F", "4c", 0.1839, 0.1839, 0.504], ["F", "4c", 0.1931, 0.1931, 0.8175], ["F", "4c", 0.2082, 0.2082, 0.1764]], "relaxed_in": "r²SCAN", "starting_structure": "a calculated one from the Alexandria database"}, "values": {"refractive_index_at_long_wavelengths": 1.52, "electronic_permittivity": 2.32, "refractive_index_at_589_nm": 1.54, "refractive_index_at_589_nm_by_polarisation": {"across c": 1.53, "along c": 1.55}, "birefringence_at_long_wavelengths": 0.026, "birefringence_at_589_nm": 0.027, "abbe_number": 63, "onset_of_direct_absorption_at_1_per_μm_eV": 5.16, "onset_above_band_gap_eV": 0.93, "onset_of_direct_absorption_at_10_per_μm_eV": 7.48, "direct_absorption_at_589_nm_per_μm": 0, "efficiency_of_an_ideal_solar_cell_0.5_μm_thick_by_direct_absorption_percent": 0.0}, "ground_state": {"method": "r²SCAN", "program": "dft", "energy_above_hull_meV_per_atom": 136, "magnetic_order": "none"}, "notes_on_the_results": {"notes": ["Every transition is moved up by 1.52 eV, which makes the least direct gap 4.31 eV, as in HSE06. The band gap in HSE06 is 4.23 eV, and without phonons nothing is absorbed between the two.", "The transition across r²SCAN's least direct gap, at Γ, is forbidden or nearly so: its Kane energy 2|p|²/m is under 0.01 eV. No transition at that point up to 3.0 eV higher has a mean Kane energy of 1 eV.", "Direct absorption that is under 1 per μm, but can still matter in a thick piece, begins at the least direct gap of 4.31 eV.", "Some polarisation reaches 1 per μm at 5.12 eV, and at 5.24 eV all of them do, a spread of 0.12 eV. By axis, it is first reached at 5.12 eV across c and 5.24 eV along c.", "Up to 11 eV, the mean ε₂, smoothed by 0.1 eV, has a peak of 1.9 at 9.7 eV.", "Spin–orbit coupling, which is left out, narrows the band gap by 0.06 eV, and may move the onsets by as much."]}, "run_times": {"this_property": ["HSE06 single point with band energies (18 atoms, 36 k-points, bands at 3 k-points): 19 s on 16 vCPUs (AMD EPYC).", "r²SCAN single point with independent-particle optics (18 atoms, 64 k-points, 180 bands, k·p interpolation between the k-points): 44 s on 4 vCPUs (AMD EPYC).", "r²SCAN single point with independent-particle optics (18 atoms, 64 k-points, 1 k-point for the optics, 56 empty bands): 16 s on 4 vCPUs (AMD EPYC).", "Together these used 9.1 vCPU-minutes."]}}